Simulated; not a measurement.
{"formula": "Ti2Ni2GaBi", "space_group": "I-42d", "property": "effective masses", "method": {"name": "r²SCAN without spin–orbit coupling or phonons, as the bare bands' conductivity masses, averaged over each edge's carriers at 300 K", "program": "The DFT code and BoltzTraP2 26.3.1", "known_error": "We have no test on the edges of a gap that may lie between d levels, whose masses depend strongly on the functional."}, "notes": ["A carrier's mass is the harmonic mean over directions.", "The distance to the next band is the least at one k-point, among the states within 0.1 eV of the edge.", "The remaining notes are on the crystal's structure and ground state.", "Without spin–orbit coupling, the gap in r²SCAN of a compound of Pb, Bi or Po can be far wider than the real one, as it is in PbTe and Bi₂Te₃."], "values": {"electron_mass_mₑ": 0.93, "electron_masses_by_direction_mₑ": {"in the ab plane": 0.78, "along c": 1.5}, "electron_density_of_states_mass_mₑ": 1.2, "effective_density_of_conduction_states_at_300_K_per_cm3": 3.5e+19, "conduction_bottom_at": "Γ", "distance_to_the_next_conduction_band_eV": 0.0, "hole_mass_mₑ": 1.4, "hole_masses_by_direction_mₑ": {"in the ab plane": 1.4, "along c": 1.3}, "hole_density_of_states_mass_mₑ": 4.4, "effective_density_of_valence_states_at_300_K_per_cm3": 2.3e+20, "valence_top_at": "Γ", "distance_to_the_next_valence_band_eV": 0.0}, "structure": {"cell": {"a": 5.861, "c": 11.673}, "sites": [["Ti", "8c", 0, 0, 0.24], ["Ni", "8d", 0.2344, 0.25, 0.125], ["Ga", "4a", 0, 0, 0], ["Bi", "4b", 0, 0, 0.5]], "relaxed_in": "r²SCAN", "starting_structure": "a calculated one from the Open Quantum Materials Database"}, "ground_state": {"method": "r²SCAN", "program": "dft", "energy_above_hull_meV_per_atom": 0, "magnetic_order": "none"}, "notes_on_the_results": {"notes": ["Three bands meet at the valence top."]}, "run_times": {"this_property": ["r²SCAN single point with band energies (12 atoms, 147 k-points, bands at 30 k-points): 25 s on 4 vCPUs (AMD EPYC).", "r²SCAN single point with band energies, 5 runs (12 atoms, 147 k-points): from 26 s (bands at 253 k-points) to 39 s (bands at 320 k-points) on 16 vCPUs (AMD EPYC), summing to 2.6 min.", "BoltzTraP2, band interpolation and Boltzmann transport (12 atoms, 8 bands, 680 irreducible k-points): 21 s on 4 vCPUs (AMD EPYC).", "Together these used 45 vCPU-minutes."]}}